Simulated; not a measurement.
{"formula": "CoRuF6", "space_group": "P1", "property": "effective masses", "method": {"name": "r²SCAN+U without spin–orbit coupling or phonons, as the bare bands' conductivity masses, averaged over each edge's carriers at 300 K", "program": "The DFT code and BoltzTraP2 26.3.1"}, "notes": ["A carrier's mass is the harmonic mean over directions.", "The distance to the next band is the least at one k-point, among the states within 0.1 eV of the edge.", "The moments are held in their order, which a real crystal may have lost at 300 K. Another order, even of nearly the same energy, can halve or double a heavy mass.", "Values are capped at 50 mₑ. A heavier mass is only rough, and the interpolation's noise can make it far too light.", "These masses can depend strongly on the U, and with the same U two codes differed by a quarter in one of our tests. Real carriers in such a crystal may hop as small polarons, which are left out.", "The remaining notes are on the crystal's structure and ground state.", "The crystal's structure is within 0.1 Å of space group P312.", "r²SCAN+U can choose the wrong magnetic order, or give one to a crystal that really has none.", "With a U, an order of the d orbitals can distort a crystal far more than it really does."], "caution": "Some of these results are doubtful; see the notes after them.", "structure": {"cell": {"a": 4.699, "b": 4.843, "c": 4.854, "alpha": 60.75, "beta": 89.93, "gamma": 89.73}, "sites": [["Co", "1a", 0, 0, 0], ["Ru", "1a", 0.4993, 0.3308, 0.3415], ["F", "1a", 0.2523, 0.3325, 0.6611], ["F", "1a", 0.2554, 0.6562, 0.0231], ["F", "1a", 0.2595, 0.0184, 0.3361], ["F", "1a", 0.7422, 0.3229, 0.0209], ["F", "1a", 0.7423, 0.646, 0.3339], ["F", "1a", 0.7465, 0.01, 0.6603]], "relaxed_in": "r²SCAN+U (U = 2.3 eV on Co)", "starting_structure": "a calculated one from the Alexandria database"}, "values": {"electron_mass_mₑ": 34, "electron_masses_by_direction_mₑ": {"at 7° from [111]": 21, "at 25° from [01−1]": 39, "at 5° from [1−10]": "over 50"}, "electron_density_of_states_mass_mₑ": 22, "effective_density_of_conduction_states_at_300_K_per_cm3": 2.7e+21, "distance_to_the_next_conduction_band_of_its_spin_eV": 0.01, "hole_mass_mₑ": 39, "hole_masses_by_direction_mₑ": {"along [1−10]": 16, "at 18° from the normal to the ab plane": "over 50", "at 18° from [110]": "over 50"}, "hole_density_of_states_mass_mₑ": 26, "effective_density_of_valence_states_at_300_K_per_cm3": 3.4e+21, "distance_to_the_next_valence_band_of_its_spin_eV": 0.53}, "ground_state": {"method": "r²SCAN+U", "program": "dft", "energy_above_hull_meV_per_atom": 8, "magnetic_order": "antiferromagnetic"}, "notes_on_the_results": {"notes": ["Electrons: 20.9 mₑ at 7° from [111], 39.2 at 25° from [01−1] and 73 at 5° from [1−10], with a harmonic mean of 34.4. Their density-of-states mass, with all bands and valleys, is 22.4 mₑ. At the edge's own wavevector, the next band of its spin lies 0.08 eV higher. Among the states within 0.1 eV of the edge, that vertical distance falls to about 0.01 eV.", "Holes: 16.2 mₑ along [1−10], 92 at 18° from the normal to the ab plane and 280 at 18° from [110], with a harmonic mean of 39.4. Their density-of-states mass, with all bands and valleys, is 26.3 mₑ. At the edge's own wavevector, the next band of its spin lies 0.64 eV lower. Among the states within 0.1 eV of the edge, that vertical distance falls to about 0.53 eV.", "The gap of these bands, 0.72 eV, is well under HSE06's, 2.48, but HSE06 can overstate the gaps of such compounds, so either may be the nearer.", "The magnetic cell is twice as large as the crystal's primitive cell. That folds the bands, so the next band can be the same one, brought from another wavevector.", "The remaining notes are on the crystal's structure and ground state.", "The crystal's relaxation began in space group P312 with 8 atoms in the primitive cell, and didn't keep that symmetry.", "The crystal lies 8 meV per atom above another structure of this formula, one from OQMD in space group P-1.", "The crystal has moments on Ru, which has no U, and in our tests on such compounds the gap in r²SCAN+U was typically a third of HSE06's.", "The ground state leaves out spin–orbit coupling, which is strong on Ru, and can change or remove the moments, and with them the order and any gap."], "on_the_method": {"known_error": "We have no test on magnets or on bands as narrow as its electrons' and holes', whose masses depend strongly on the functional and the U, and whose real carriers often hop as small polarons."}}, "run_times": {"this_property": ["r²SCAN+U single point with band energies, 4 runs (16 atoms, 256 k-points, spin-polarised): from 58 s (bands at 98 k-points) to 2.2 min (bands at 320 k-points) on 16 vCPUs (AMD EPYC), summing to 6.6 min.", "BoltzTraP2, band interpolation and Boltzmann transport (16 atoms, 6 bands, 226 irreducible k-points): 5 s on 4 vCPUs (AMD EPYC).", "Together these used 1.8 vCPU-hours."]}}